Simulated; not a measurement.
{"formula": "AuTeI", "space_group": "P2_1/c", "property": "the paramagnet's gap, local moments and mass enhancement, from its d electrons' repulsion", "method": {"name": "DFT+DMFT, starting from the crystal as relaxed in r²SCAN+rVV10", "program": "w2dynamics 1.1.5; Quantum ESPRESSO 7.5; TRIQS 4.0.2", "settings": {"double_counting": "following", "bands": "pbesol", "kelvin": 600, "anion_u": true}, "run_in": "PBEsol+DMFT at 600 K", "by_quantity": ["band gap: PBEsol+DMFT at 600 K, paramagnetic"], "in_general": "Dynamical mean-field theory solves open d shells' density–density repulsion by quantum Monte Carlo, without magnetic order, spin–orbit coupling or correlations between atoms. It starts from DFT, with a fixed U lowering anions' p levels. U is from linear response (±0.5 eV), and J 70% of the atom's. Gaps are mostly within 1 eV of measurement (Fe₂O₃'s is nearly doubled), γ within about threefold. Some Mott insulators stay metallic. This calculation starts from PBEsol's bands. In our tests its gaps on r²SCAN's and PBEsol's bands differed by up to about 0.8 eV, either way. On r²SCAN's its γ was lower in 9 of 10 metals, typically by 15%, and so further below measurement in 8. On r²SCAN's bands over a third of the high-spin oxides of Mn, Fe and Co didn't settle, and so got no values. On PBEsol's, the fluoride MnF₂'s gap is 2 to 4 eV too narrow. Quantum ESPRESSO gives the bands and U. TRIQS gives the orbitals and lattice sums, and w2dynamics the Monte Carlo, which TRIQS repeats. Our own scripts run the loop, fit the self-energy, and derive gaps, masses and γ.", "caveats": ["A broad band may give none, though it holds many states. The gap is found from a self-energy that is continued from imaginary frequencies, so gaps that differ by under about 0.4 eV may differ only by noise.", "Hund's coupling, the double counting and the use of a U on anions were chosen here to suit measured gaps, masses and heat capacities, perhaps including this crystal's."]}, "values": {"paramagnet's_state_by_DMFT_(insulator_semimetal_bad_metal_damped_metal_or_Fermi_liquid)": "insulator", "paramagnet's_gap_by_DMFT_in_eV": 1.0, "magnetic_ions'_share_of_the_states_at_the_poorer_edge_of_the_gap_by_DMFT_taken_as_0_if_there_is_no_gap_or_a_wide_band_sets_it_in_%": 0, "mass_enhancement_by_DMFT": null, "electronic_heat_capacity_coefficient_γ_by_DMFT_per_formula_unit_in_mJ/(mol_K²)": null, "paramagnet's_largest_lasting_local_moment_along_one_axis_by_DMFT_in_μB": 0.0, "largest_instantaneous_local_moment_along_one_axis_by_DMFT_in_μB": 0.49}, "structure": {"cell": {"a": 7.282, "b": 7.672, "c": 7.309, "beta": 105.5}, "sites": [["Au", "4e", 0.0312, 0.1372, 0.2663], ["Te", "4e", 0.1764, 0.634, 0.9862], ["I", "4e", 0.3214, 0.0899, 0.1063]], "relaxed_in": "r²SCAN+rVV10", "starting_structure": "a measured one from the Crystallography Open Database"}, "notes_on_the_results": {"notes": ["DFT+DMFT of the paramagnet at 600 K, by w2dynamics and TRIQS on Quantum ESPRESSO's PBEsol bands without spin. The p levels are lowered by a fixed U, from linear response in other compounds: 3 eV on I and 2 eV on Te. The d shells have U from linear response and J at 70% of the free atom's: 5.6 and 0.66 eV for Au. Spin–orbit coupling is left out, though in Au it can decide the state.", "The paramagnet is an insulator, with a gap of 1.0 eV, where the bands have a gap of 1.1 eV. In their nearest 0.5 eV, the main bodies of states are 5% Au d on the filled side and 11% Au d on the empty one.", "Au's d shell holds 9.75 electrons with its share of the bonds (9.60 in the bands), and that number fluctuates by ±0.46. Electrons in each orbital (x and y lie about along the site's four shortest bonds): dx²−y² 1.79; dxy 1.99; dyz 1.99; dxz 1.99; dz² 1.98.", "Au's moment is 0.49 μB at any instant, as a root mean square along one axis, and 0.00 μB of that lasts rather than being screened. Its d states peak at about −5.6 eV from the middle of the gap. Peaks that lie over 1 eV away are rough, and may merge. A broad band may give none, though it holds many states. The gap is found from a self-energy that is continued from imaginary frequencies, so gaps that differ by under about 0.4 eV may differ only by noise."]}, "run_times": {"this_calculation": ["Quantum ESPRESSO, DFPT@PBEsol linear-response Hubbard U with its ground state (12 atoms, 1 perturbed atom, coarse k- and q-meshes): 3.1 min on 16 vCPUs (AMD EPYC)."]}}